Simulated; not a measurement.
{"formula": "Mo", "space_group": "Im-3m", "property": "the elastic constants, and the bulk, shear and Young's moduli", "method": {"name": "small strains, starting from the crystal as relaxed in r²SCAN+D4", "program": "our DFT code", "run_in": "r²SCAN+D4", "as_run": ["Our DFT code strained the relaxed crystal, in r²SCAN+D4."], "in_general": "The cell is strained slightly along each independent direction, its atoms are relaxed, and the elastic constants are read from the stresses, in the ground state's own method and magnetic order. The moduli are Hill's means for a dense polycrystal at 0 K. They say how a perfect crystal gives at first, and nothing of when it yields or breaks. Our DFT code, VASP or ABINIT gives the forces and stresses, and our own scripts fit the constants to them. Outside our DFT code they also relax the atoms, and they correct VASP's stress for its cutoff."}, "notes": ["Our DFT code strained the relaxed crystal, in r²SCAN+D4."], "structure": {"cell": {"a": 3.144}, "sites": [["Mo", "2a", 0, 0, 0]], "relaxed_in": "r²SCAN+D4", "starting_structure": "a measured one from the Crystallography Open Database"}, "values": {"bulk_modulus_in_GPa": 278, "shear_modulus_in_GPa": 129, "Young's_modulus_in_GPa": 336}, "notes_on_the_results": {"notes": ["Elastic constants in GPa (atoms relaxed under strains of about 2%): C₁₁ = 503, C₁₂ = 166, C₄₄ = 108.", "A polycrystal, by Hill's mean: bulk modulus 278 GPa, shear modulus 129 GPa, Young's modulus 336 GPa, Poisson's ratio 0.30.", "A scan of these strained cells with the program dftd4 found no sharp step in D4."]}, "run_times": {"this_calculation": ["Our DFT code, r²SCAN+D4 relaxation in a fixed cell for the elastic constants, 2 runs (1 atom, 30×30×30 k-mesh, 1 step): 9 to 12 s each on 16 vCPUs.", "Our DFT code, r²SCAN+D4 relaxation in a fixed cell for the elastic constants (1 atom, 30×30×30 k-mesh, 1 step): 8 s on 4 vCPUs (Intel Xeon).", "dftd4, D4 dispersion coefficients under strain (1 atom): 1 s on 4 vCPUs (AMD EPYC).", "Together these used 6.2 vCPU-minutes."]}}